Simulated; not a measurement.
{"formula": "Gd3BiO3", "space_group": "C2/m", "property": "core-level shift in X-ray photoemission", "of": {"line": "Bi 4f", "reference": "bismuth, in space group 166"}, "method": {"name": "r²SCAN without spin–orbit coupling, with a core electron taken out of one atom in a supercell of 56 atoms, and the valence electrons relaxed (ΔSCF). Our own script subtracts the reference crystal's result", "program": "VASP 6.6.1, with our DFT code and pydefect 0.10.1 for a charged supercell's images", "known_error": "Our only tests on magnets were ten lines of Fe, Co, Ni, NiO, Co₃Sn₂S₂, CuBi₂O₄ and VN (to which r²SCAN gives moments), of which divalent Cu's lay 1.5 eV below the measured one, and the others from 0.7 below to 0.4 above, while in ionic oxides without moments most lines were about 1 eV too high."}, "notes": ["The hole leaves the supercell charged. The screening part includes a correction of +0.13 eV for its periodic images, with the electrons' permittivity of 9.6 to 32.0 that our DFT code gives in PBEsol.", "Counted from the valence band's top, as the known error's measurements of such crystals are too, a shift tells as much of that top as of the atom's charge. Counted from the Fermi level, as most spectra are, the line would lie higher by up to that top's real distance from the conduction band. The top is r²SCAN's, whose error differs between kinds of state, so a small shift between two crystals with unlike tops may be the functional's.", "The f states of Gd are treated as ordinary bands, without spin–orbit coupling or a correction for their correlation. If they lie at the valence band's top, the energy, which is counted from there, is less sure than usual.", "If the valence band's top is mainly of the p states of Bi, spin–orbit coupling would raise it, and the shift with it, by tenths of an eV.", "A positive shift is a higher binding energy than the reference's. The initial-state part is from the level's depth in the ground state, and the screening part is positive where the hole is screened less well than in the reference. Satellites, vibrations and surfaces are left out.", "The level's depth is from the crystal's own cell, and the screening part from two runs of the supercell with the same settings, with the hole and without. There the hole's atom is a species of its own, and the others may have softer PAW files.", "The reference was calculated at its measured structure.", "The remaining notes are on the crystal's structure and ground state.", "The ground state's band edges weren't searched for again with spin–orbit coupling, so its gap with that may be too wide. The ground state's two gaps alone don't show whether spin–orbit coupling has inverted the bands.", "r²SCAN can choose the wrong magnetic order, or give one to a crystal that really has none."], "caution": "Some of these results are doubtful; see the notes after them.", "structure": {"cell": {"a": 13.318, "b": 3.954, "c": 11.894, "beta": 118.65}, "sites": [["Gd", "4i", 0.1212, 0, 0.4404], ["Gd", "4i", 0.1292, 0, 0.9024], ["Gd", "4i", 0.3472, 0, 0.7953], ["Bi", "4i", 0.3797, 0, 0.3194], ["O", "4i", 0.0625, 0, 0.1957], ["O", "4i", 0.3105, 0, 0.5912], ["O", "4i", 0.3391, 0, 0.9874]], "relaxed_in": "r²SCAN", "starting_structure": "a calculated one from the Materials Project"}, "values": {"binding_energy_from_the_valence_band_top_eV": 156.46, "binding_energy_shift_eV": -0.54, "initial_state_part_eV": -0.71, "screening_part_eV": 0.16, "counted_from": "the valence band's top", "reference_counted_from": "the Fermi level"}, "ground_state": {"method": "r²SCAN", "program": "our DFT code", "energy_above_hull_meV_per_atom": 8, "magnetic_order": "antiferromagnetic"}, "notes_on_the_results": {"notes": ["The spins were started in the crystal's antiferromagnetic order. The reference, bismuth, is calculated with no moments allowed, so any shift includes what the moments themselves do.", "In the supercell of the reference, bismuth, the hole raises the Fermi level by 0.3 eV, so these energies may all be too low by up to that much.", "The remaining notes are on the crystal's structure and ground state.", "At its size, the gap in r²SCAN is typically 20 to 40% too narrow, by our tests, and can be under half the real one."]}, "run_times": {"this_property": ["Our DFT code, PBEsol DFPT permittivity and Born charges with their ground state (28 atoms, 60 k-points, 360-point k-mesh for the field's response in a reduced basis, spin-polarised): 38 min on 32 vCPUs (Intel Xeon).", "pydefect, image-charge correction: 2 s on 4 vCPUs (AMD EPYC).", "Its runs, timed or not, include those on its reference."]}}